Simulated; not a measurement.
{"series": "Ions by the loss of I from AlIX2, in the gas", "what_changes": "the ligand X", "about": "These values are gathered from the members' own records, and the series may have further members that aren't given here. A pair of members is compared in the methods that have both. The methods disagree on it if two put it in opposite orders, each by more than any stated margin, and it's otherwise too close to tell if one is within that margin. Signs are counted likewise. A percentage is null where the mean size is within the margin. Agreement between methods doesn't show that they're right.", "quantities": [{"quantity": "the threshold at 0 K of dissociative attachment, with the electron on what is lost, in eV", "methods_and_checks": ["A threshold is the least energy that an electron has to bring for the parts at rest, with no barrier or resonance calculated, and a negative one means that the step gives out energy. Single points in PySCF, in a triple-zeta basis with diffuse functions (quadruple zeta for CCSD(T)), on ωB97X-D3(BJ) structures, with a shared spin–orbit shift and, unless the value is vertical, zero-point energy. A member may never have been made. Each ion has the lowest form that any start reached. Other isomers weren't searched for, and may lie lower. Thresholds of attachment aren't checked against measurements."], "members": [{"member": "e⁻ + AlH2I → AlH2 + I⁻ (X = H)", "ωB97M-V": 0.69, "PBE0-D3(BJ)": 0.59, "r²SCAN-D4": 0.55, "B2GP-PLYP-D3(BJ)": 0.69, "CCSD(T)": 0.65}, {"member": "e⁻ + AlMe2I → AlMe2 + I⁻ (X = Me)", "ωB97M-V": 0.85, "PBE0-D3(BJ)": 0.74, "r²SCAN-D4": 0.7, "B2GP-PLYP-D3(BJ)": 0.85, "CCSD(T)": 0.8}, {"member": "e⁻ + AlF2I → AlF2 + I⁻ (X = F)", "ωB97M-V": 0.54, "PBE0-D3(BJ)": 0.44, "r²SCAN-D4": 0.4, "B2GP-PLYP-D3(BJ)": 0.54, "CCSD(T)": 0.51}, {"member": "e⁻ + AlBr2I → AlBr2 + I⁻ (X = Br)", "ωB97M-V": 0.44, "PBE0-D3(BJ)": 0.37, "r²SCAN-D4": 0.3, "B2GP-PLYP-D3(BJ)": 0.46, "CCSD(T)": 0.43}], "agreement": {"margin": 0.05, "all methods": {"on_each_member's_sign": {"agree": 4, "disagree": 0}, "on_each_pair's_order": {"agree": 6, "disagree": 0}}, "PBE0-D3(BJ) against ωB97M-V": {"on_each_member's_sign": {"agree": 4, "disagree": 0}, "on_each_pair's_order": {"agree": 6, "disagree": 0}, "mean_difference": -0.095, "mean_absolute_difference_as_percent_of_the_mean_size": 15.1, "mean_absolute_difference_in_changes_between_members_as_percent_of_their_mean_size": 8.7}, "r²SCAN-D4 against ωB97M-V": {"on_each_member's_sign": {"agree": 4, "disagree": 0}, "on_each_pair's_order": {"agree": 6, "disagree": 0}, "mean_difference": -0.142, "mean_absolute_difference_as_percent_of_the_mean_size": 22.6, "mean_absolute_difference_in_changes_between_members_as_percent_of_their_mean_size": 2.2}, "B2GP-PLYP-D3(BJ) against ωB97M-V": {"on_each_member's_sign": {"agree": 4, "disagree": 0}, "on_each_pair's_order": {"agree": 6, "disagree": 0}, "mean_difference": 0.005, "mean_absolute_difference_as_percent_of_the_mean_size": 0.8, "mean_absolute_difference_in_changes_between_members_as_percent_of_their_mean_size": 4.3}, "CCSD(T) against ωB97M-V": {"on_each_member's_sign": {"agree": 4, "disagree": 0}, "on_each_pair's_order": {"agree": 6, "disagree": 0}, "mean_difference": -0.0325, "mean_absolute_difference_as_percent_of_the_mean_size": 5.2, "mean_absolute_difference_in_changes_between_members_as_percent_of_their_mean_size": 9.4}}}, {"quantity": "the threshold at 0 K of dissociative ionisation, in eV", "methods_and_checks": ["A threshold is the least energy that an electron has to bring for the parts at rest, with no barrier or resonance calculated, and a negative one means that the step gives out energy. Single points in PySCF, in a triple-zeta basis with diffuse functions (quadruple zeta for CCSD(T)), on ωB97X-D3(BJ) structures, with a shared spin–orbit shift and, unless the value is vertical, zero-point energy. A member may never have been made. Each ion has the lowest form that any start reached. Other isomers weren't searched for, and may lie lower. The check that follows covers only the members that are marked as within it. On 16 measured thresholds of dissociative ionisation (of halomethanes, three hydrides and three carbonyls), ωB97M-V is off by a mean of 0.25 eV (2.1%), which passes the limit of 3% that was set beforehand, as do its trends."], "members": [{"member": "e⁻ + AlH2I → AlH2⁺ + I + 2 e⁻ (X = H)", "ωB97M-V": 10.58, "PBE0-D3(BJ)": 10.78, "r²SCAN-D4": 10.83, "B2GP-PLYP-D3(BJ)": 10.66, "CCSD(T)": 10.68}, {"member": "e⁻ + AlMe2I → AlMe2⁺ + I + 2 e⁻ (X = Me)", "ωB97M-V": 9.77, "PBE0-D3(BJ)": 9.91, "r²SCAN-D4": 9.96, "B2GP-PLYP-D3(BJ)": 9.87, "CCSD(T)": 9.9}, {"member": "e⁻ + AlF2I → AlF2⁺ + I + 2 e⁻ (X = F)", "ωB97M-V": 12.03, "PBE0-D3(BJ)": 12.2, "r²SCAN-D4": 12.21, "B2GP-PLYP-D3(BJ)": 12.12, "CCSD(T)": 12.08}, {"member": "e⁻ + AlBr2I → AlBr2⁺ + I + 2 e⁻ (X = Br)", "ωB97M-V": 10.85, "PBE0-D3(BJ)": 10.99, "r²SCAN-D4": 10.99, "B2GP-PLYP-D3(BJ)": 10.91, "CCSD(T)": 10.92}], "agreement": {"margin": 0.05, "all methods": {"on_each_member's_sign": {"agree": 4, "disagree": 0}, "on_each_pair's_order": {"agree": 6, "disagree": 0}}, "PBE0-D3(BJ) against ωB97M-V": {"on_each_member's_sign": {"agree": 4, "disagree": 0}, "on_each_pair's_order": {"agree": 6, "disagree": 0}, "mean_difference": 0.163, "mean_absolute_difference_as_percent_of_the_mean_size": 1.5, "mean_absolute_difference_in_changes_between_members_as_percent_of_their_mean_size": 3.0}, "r²SCAN-D4 against ωB97M-V": {"on_each_member's_sign": {"agree": 4, "disagree": 0}, "on_each_pair's_order": {"agree": 6, "disagree": 0}, "mean_difference": 0.19, "mean_absolute_difference_as_percent_of_the_mean_size": 1.8, "mean_absolute_difference_in_changes_between_members_as_percent_of_their_mean_size": 4.8}, "B2GP-PLYP-D3(BJ) against ωB97M-V": {"on_each_member's_sign": {"agree": 4, "disagree": 0}, "on_each_pair's_order": {"agree": 6, "disagree": 0}, "mean_difference": 0.0825, "mean_absolute_difference_as_percent_of_the_mean_size": 0.8, "mean_absolute_difference_in_changes_between_members_as_percent_of_their_mean_size": 1.8}, "CCSD(T) against ωB97M-V": {"on_each_member's_sign": {"agree": 4, "disagree": 0}, "on_each_pair's_order": {"agree": 6, "disagree": 0}, "mean_difference": 0.0875, "mean_absolute_difference_as_percent_of_the_mean_size": 0.8, "mean_absolute_difference_in_changes_between_members_as_percent_of_their_mean_size": 3.8}}}, {"quantity": "the threshold at 0 K of dissociative attachment, with the electron on what remains, in eV", "methods_and_checks": ["A threshold is the least energy that an electron has to bring for the parts at rest, with no barrier or resonance calculated, and a negative one means that the step gives out energy. Single points in PySCF, in a triple-zeta basis with diffuse functions (quadruple zeta for CCSD(T)), on ωB97X-D3(BJ) structures, with a shared spin–orbit shift and, unless the value is vertical, zero-point energy. A member may never have been made. Each ion has the lowest form that any start reached. Other isomers weren't searched for, and may lie lower. Thresholds of attachment aren't checked against measurements."], "members": [{"member": "e⁻ + AlH2I → AlH2⁻ + I (X = H)", "ωB97M-V": 2.5, "PBE0-D3(BJ)": 2.56, "r²SCAN-D4": 2.62, "B2GP-PLYP-D3(BJ)": 2.68, "CCSD(T)": 2.47}, {"member": "e⁻ + AlMe2I → AlMe2⁻ + I (X = Me)", "ωB97M-V": 2.85, "PBE0-D3(BJ)": 2.94, "r²SCAN-D4": 2.98, "B2GP-PLYP-D3(BJ)": 2.96, "CCSD(T)": 2.75}, {"member": "e⁻ + AlF2I → AlF2⁻ + I (X = F)", "ωB97M-V": 1.38, "PBE0-D3(BJ)": 1.51, "r²SCAN-D4": 1.63, "B2GP-PLYP-D3(BJ)": 1.57, "CCSD(T)": 1.45}, {"member": "e⁻ + AlBr2I → AlBr2⁻ + I (X = Br)", "ωB97M-V": 0.78, "PBE0-D3(BJ)": 0.96, "r²SCAN-D4": 1.07, "B2GP-PLYP-D3(BJ)": 0.98, "CCSD(T)": 0.87}], "agreement": {"margin": 0.05, "all methods": {"on_each_member's_sign": {"agree": 4, "disagree": 0}, "on_each_pair's_order": {"agree": 6, "disagree": 0}}, "PBE0-D3(BJ) against ωB97M-V": {"on_each_member's_sign": {"agree": 4, "disagree": 0}, "on_each_pair's_order": {"agree": 6, "disagree": 0}, "mean_difference": 0.115, "mean_absolute_difference_as_percent_of_the_mean_size": 6.1, "mean_absolute_difference_in_changes_between_members_as_percent_of_their_mean_size": 5.5}, "r²SCAN-D4 against ωB97M-V": {"on_each_member's_sign": {"agree": 4, "disagree": 0}, "on_each_pair's_order": {"agree": 6, "disagree": 0}, "mean_difference": 0.198, "mean_absolute_difference_as_percent_of_the_mean_size": 10.5, "mean_absolute_difference_in_changes_between_members_as_percent_of_their_mean_size": 8.6}, "B2GP-PLYP-D3(BJ) against ωB97M-V": {"on_each_member's_sign": {"agree": 4, "disagree": 0}, "on_each_pair's_order": {"agree": 6, "disagree": 0}, "mean_difference": 0.17, "mean_absolute_difference_as_percent_of_the_mean_size": 9.1, "mean_absolute_difference_in_changes_between_members_as_percent_of_their_mean_size": 3.8}, "CCSD(T) against ωB97M-V": {"on_each_member's_sign": {"agree": 4, "disagree": 0}, "on_each_pair's_order": {"agree": 6, "disagree": 0}, "mean_difference": 0.0075, "mean_absolute_difference_as_percent_of_the_mean_size": 3.9, "mean_absolute_difference_in_changes_between_members_as_percent_of_their_mean_size": 9.1}}}]}